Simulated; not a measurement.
{"formula": "CaYO2Cl", "space_group": "C2/m", "property": "band gap", "method": {"name": "HSE06, without phonons or spin–orbit coupling, but for the values that name the coupling", "program": "dft", "known_error": "In our tests on crystals other than halides to which it gave 4 to 6 eV, HSE06 missed 14 measured band gaps by 0.4 eV on average, nearly always too narrow, and 28 edges of absorption by as much, either way."}, "values": {"band_gap_eV": 5.51, "gap_type": "direct", "valence_top_at": "Γ", "conduction_bottom_at": "Γ", "least_direct_gap_eV": 5.51, "band_gap_with_spin_orbit_eV": 5.51}, "structure": {"cell": {"a": 12.122, "b": 3.969, "c": 7.938, "beta": 98.28}, "sites": [["Ca", "4i", 0.1002, 0, 0.2962], ["Y", "4i", 0.3668, 0, 0.048], ["O", "4i", 0.181, 0, 0.0617], ["O", "4i", 0.4604, 0, 0.8172], ["Cl", "4i", 0.151, 0, 0.6489]], "relaxed_in": "r²SCAN", "starting_structure": "a calculated one from the Open Quantum Materials Database"}, "ground_state": {"method": "r²SCAN", "program": "dft", "energy_above_hull_meV_per_atom": 29, "band_gap_eV": 4.68, "magnetic_order": "none"}, "notes_on_the_results": {"notes": ["Spin–orbit coupling doesn't change the gap in r²SCAN on this structure, and so is taken not to change HSE06's."]}, "run_times": {"this_property": ["HSE06 single point with band energies (10 atoms, 30 k-points, bands at 6 k-points): 11 s on 16 vCPUs (Intel Xeon).", "r²SCAN+SOC single point with band energies (10 atoms, 48 k-points, with a search for the band edges over many further k-points): 11 s on 16 vCPUs (Intel Xeon).", "Together these used 5.9 vCPU-minutes.", "Of these, the runs added for a study of the band edges with spin–orbit coupling (methods run: r²SCAN+SOC) used 2.9 vCPU-minutes.", "A calculation may also rest on runs that weren't added for it."]}}